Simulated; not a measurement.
{"material": "amorphous Si₈₄Ca₁₆ oxynitride with 65% N", "family": "silicate glasses and oxynitrides", "design": {"base": "Si", "second": "Ca", "second_percent": 16, "third": null, "third_percent": 0, "fourth": null, "fourth_percent": 0, "nitrogen": 65}, "nominal_atomic_percent": {"Ca": 6.7, "N": 37.79, "O": 20.35, "Si": 35.17}, "method": "One cell of this glass, which learned potentials quenched from the melt and DFT then relaxed. One cell's values scatter about the glass's. Springs kept the hot anions from pairing. So fast a quench leaves more disorder than a real glass has, and the composition may really crystallise or unmix. VASP then calculated the cells in r²SCAN+rVV10 at one k-point, without spin. A cell counts as relaxed if no force is over 0.15 eV/Å. A learned potential proposes how the ions follow a strain or a field, and directions in which it slides are pinned. That can leave one cell's modulus a fifth too high. The moduli are Voigt's averages, an upper bound. Neighbours are counted within 1.32 times the cation's usual distance to its three nearest anions, and their means are over the cations. The mean bond length averages each kind of bond's median. The formation energy is from the elements' crystals and molecules, whose runs had their own cutoff and k-meshes, with no correction. The electrons' responses are plain r²SCAN's. The spectrum is of independent electrons on a finer mesh, with the empty bands raised by HSE06's shift. Tauc's line is fitted where α is 30,000 to 200,000 per cm, and no gap is given where it ends well below the cells' lowest transitions. The index is at 633 nm, from ε∞ in a finite field, with that spectrum's dispersion.", "check_against_measurements": {"summary": "Against measurements on dense films and bulk glasses of oxides and oxynitrides, this method's mean error, and its root-mean-square error in a change, were: density 1% low and 5% (45 cases); Young's modulus 18% low and 21% (29 cases); index 1% high and 3% (34 cases); dielectric constant κ 3% low and 37% (76 cases); Tauc gap 13% low and 23% (31 cases, and 1 with no value). Over amorphous materials of all sorts, they were 1% high and 2% for 50 bond lengths, and 1% high and 13% for 53 coordination numbers. No formation energy or thermal conductivity was compared.", "properties": {"density": {"bar": "met", "least_change_taken_as_resolved": "12%"}, "Young's modulus": {"bar": "missed, with an error in a change of 21% (23% among films), against a bar of 11% and 64% for predicting no change", "least_change_taken_as_resolved": "26%"}, "refractive index": {"bar": "missed, with an error in a change of 4.1% among films, against a bar of 3.5% and 19% for predicting no change", "least_change_taken_as_resolved": "7%"}, "dielectric constant κ": {"bar": "missed, with an error in a change of 37% (45% among films), against a bar of 15% and 90% for predicting no change", "least_change_taken_as_resolved": "57%"}, "Tauc gap": {"bar": "missed, with an error in a change of 23%, against a bar of 9% and 39% for predicting no change", "least_change_taken_as_resolved": "26%"}, "mean bond length": {"bar": "missed, with an error in a change of 2.7% among films, against a bar of 2% and 22% for predicting no change", "least_change_taken_as_resolved": "4%"}, "mean coordination number": {"bar": "missed, with an error in a change of 13% (15% among films), against a bar of 10% and 69% for predicting no change", "least_change_taken_as_resolved": "17%"}}}, "atoms_in_the_cell": {"Ca": 6, "N": 38, "O": 21, "Si": 36}, "density_g_per_cm3": 2.827, "youngs_modulus_gpa": 158.089, "mean_coordination": 4.286, "mean_bond_length_angstrom": 1.881, "formation_energy_ev_per_atom": -1.756, "static_dielectric_constant": 7.9, "refractive_index": 1.854, "tauc_gap_ev": 4.733, "bulk_modulus_gpa": 111.374, "shear_modulus_gpa": 62.564, "electronic_dielectric_constant": 3.35, "hse06_gap_between_levels_at_gamma_ev": 4.111, "failures": [], "structure_from_the_learned_potential": {"cubic_cell_side_angstrom": 10.777, "positions_angstrom": {"Ca": [[5.237, 5.546, 1.151], [2.273, 9.478, 8.966], [2.473, 4.049, 1.856], [7.747, 5.974, 8.39], [5.04, 3.497, 4.74], [7.919, 8.96, 0.698]], "N": [[7.36, 0.386, 4.765], [9.298, 4.124, 2.178], [7.478, 3.199, 8.687], [5.819, 8.94, 9.086], [3.241, 5.76, 8.119], [10.225, 0.251, 5.144], [5.101, 10.002, 0.394], [2.262, 9.539, 4.823], [9.252, 1.558, 2.846], [2.192, 10.724, 0.595], [10.73, 0.367, 10.709], [0.711, 2.602, 1.21], [0.068, 8.559, 0.854], [3.609, 6.251, 3.044], [9.26, 7.837, 9.406], [6.275, 3.53, 0.523], [4.131, 1.701, 0.562], [5.07, 8.562, 4.372], [8.429, 10.471, 9.669], [6.014, 9.872, 6.549], [8.795, 2.283, 0.159], [2.142, 6.695, 5.539], [4.546, 3.055, 8.763], [2.429, 4.013, 4.471], [4.507, 5.87, 5.453], [1.254, 0.086, 7.336], [3.308, 5.033, 10.532], [8.045, 8.172, 4.717], [10.135, 1.947, 8.592], [9.427, 6.618, 6.647], [0.169, 8.622, 5.711], [10.333, 4.042, 4.84], [3.506, 7.843, 10.278], [8.858, 6.913, 2.226], [1.953, 1.977, 9.369], [8.805, 9.508, 6.968], [10.688, 6.125, 0.707], [7.442, 3.117, 4.168]], "O": [[6.375, 7.511, 6.694], [4.519, 0.518, 4.913], [6.362, 6.449, 3.362], [8.4, 1.556, 6.762], [0.367, 10.442, 2.657], [9.156, 4.188, 7.144], [5.74, 5.498, 9.144], [8.374, 5.012, 10.585], [6.183, 7.537, 0.635], [3.865, 8.173, 7.21], [6.302, 1.004, 9.114], [6.392, 1.372, 2.321], [4.623, 3.422, 2.559], [1.025, 1.896, 4.018], [5.794, 1.952, 6.653], [1.147, 2.736, 6.649], [3.968, 0.334, 8.962], [3.792, 10.388, 2.699], [0.709, 7.412, 3.346], [1.221, 7.158, 9.372], [8.463, 5.468, 4.5]], "Si": [[1.083, 3.192, 5.045], [4.863, 6.866, 3.996], [3.802, 0.07, 1.159], [7.646, 3.456, 10.434], [5.917, 0.56, 5.758], [7.577, 1.597, 3.463], [6.031, 2.365, 8.266], [2.757, 6.452, 9.702], [9.195, 5.455, 1.166], [10.603, 7.321, 2.009], [0.654, 10.121, 1.089], [10.608, 0.865, 3.621], [9.593, 5.175, 5.918], [3.472, 6.609, 6.684], [8.87, 3.91, 3.825], [5.423, 8.588, 7.513], [5.413, 10.54, 9.573], [10.665, 7.403, 10.275], [0.962, 1.666, 7.899], [4.312, 4.764, 9.117], [5.046, 8.322, 10.593], [0.864, 10.191, 5.863], [8.882, 9.291, 8.649], [9.817, 2.602, 1.509], [1.26, 1.474, 0.094], [3.858, 9.913, 4.239], [7.922, 6.819, 3.675], [8.875, 2.722, 7.769], [6.507, 8.646, 5.392], [3.636, 1.88, 9.62], [9.413, 1.033, 9.922], [1.403, 7.995, 4.766], [9.365, 8.137, 6.005], [2.949, 5.572, 4.485], [5.432, 2.51, 1.493], [8.722, 0.218, 5.918]]}}, "structure_relaxed_by_dft": {"cubic_cell_side_angstrom": 10.758, "positions_angstrom": {"Ca": [[5.22, 5.532, 1.169], [2.265, 9.479, 8.98], [2.462, 4.043, 1.862], [7.744, 5.964, 8.374], [5.023, 3.486, 4.726], [7.884, 8.921, 0.709]], "N": [[7.349, 0.382, 4.75], [9.276, 4.117, 2.181], [7.465, 3.2, 8.672], [5.812, 8.908, 9.073], [3.223, 5.742, 8.109], [10.208, 0.258, 5.142], [5.099, 9.982, 0.392], [2.263, 9.52, 4.816], [9.229, 1.538, 2.827], [2.193, 10.708, 0.597], [10.724, 0.357, 10.667], [0.709, 2.602, 1.203], [0.078, 8.542, 0.847], [3.604, 6.238, 3.028], [9.224, 7.817, 9.4], [6.255, 3.541, 0.52], [4.124, 1.698, 0.557], [5.07, 8.552, 4.352], [8.397, 10.452, 9.671], [6.006, 9.853, 6.537], [8.779, 2.291, 0.154], [2.124, 6.676, 5.535], [4.54, 3.047, 8.742], [2.424, 4.004, 4.45], [4.489, 5.86, 5.438], [1.247, 0.073, 7.339], [3.304, 5.022, 10.515], [8.041, 8.17, 4.709], [10.118, 1.943, 8.577], [9.42, 6.617, 6.657], [0.162, 8.611, 5.687], [10.324, 4.046, 4.836], [3.486, 7.835, 10.277], [8.847, 6.895, 2.227], [1.953, 1.97, 9.345], [8.785, 9.502, 6.963], [10.675, 6.105, 0.701], [7.424, 3.123, 4.156]], "O": [[6.37, 7.491, 6.675], [4.51, 0.523, 4.902], [6.356, 6.435, 3.356], [8.372, 1.561, 6.748], [0.363, 10.409, 2.655], [9.141, 4.182, 7.128], [5.732, 5.492, 9.097], [8.356, 5.016, 10.564], [6.168, 7.51, 0.644], [3.856, 8.151, 7.2], [6.302, 0.993, 9.069], [6.375, 1.377, 2.317], [4.609, 3.418, 2.555], [1.024, 1.889, 4.004], [5.78, 1.958, 6.632], [1.162, 2.722, 6.631], [3.969, 0.326, 8.948], [3.784, 10.363, 2.688], [0.72, 7.372, 3.338], [1.215, 7.155, 9.345], [8.459, 5.473, 4.506]], "Si": [[1.085, 3.183, 5.033], [4.854, 6.855, 3.985], [3.803, 0.07, 1.153], [7.627, 3.459, 10.415], [5.909, 0.559, 5.747], [7.563, 1.6, 3.459], [6.024, 2.368, 8.243], [2.749, 6.443, 9.69], [9.181, 5.441, 1.165], [10.595, 7.306, 2.0], [0.656, 10.103, 1.084], [10.585, 0.857, 3.615], [9.588, 5.179, 5.917], [3.455, 6.591, 6.677], [8.855, 3.915, 3.83], [5.416, 8.568, 7.499], [5.42, 10.513, 9.553], [10.639, 7.385, 10.249], [0.96, 1.657, 7.887], [4.301, 4.751, 9.097], [5.032, 8.301, 10.579], [0.867, 10.175, 5.855], [8.849, 9.275, 8.646], [9.799, 2.595, 1.506], [1.265, 1.476, 0.091], [3.854, 9.896, 4.229], [7.913, 6.817, 3.674], [8.861, 2.72, 7.757], [6.501, 8.634, 5.379], [3.634, 1.876, 9.599], [9.388, 1.029, 9.906], [1.398, 7.978, 4.759], [9.349, 8.13, 6.004], [2.937, 5.566, 4.471], [5.421, 2.509, 1.485], [8.707, 0.219, 5.91]]}}, "run_times": ["melt and quench on the learned potential PET-MAD-S 1.6 (with VASP's single points, to correct its pressure), 6 runs (96 to 101 atoms): 4,132 to 4,890 s each on 4 vCPUs (Intel Xeon).", "r²SCAN+rVV10 relaxation in VASP, 6 runs (96 to 101 atoms): 315 to 1,695 s each on 16 vCPUs (AMD EPYC).", "r²SCAN response to a field in VASP, 3 runs (100 to 101 atoms): 1,265 to 1,486 s each on 16 vCPUs (AMD EPYC).", "r²SCAN+rVV10 force constants in VASP, 3 runs (100 to 101 atoms): 364 to 592 s each on 16 vCPUs (AMD EPYC, Intel Xeon).", "r²SCAN+rVV10 elastic constants in VASP, 6 runs (96 to 101 atoms): 607 to 1,612 s each on 16 vCPUs (AMD EPYC, Intel Xeon).", "HSE06 levels in VASP, 4 runs (100 to 101 atoms): 147 to 1,375 s each on 16 vCPUs (AMD EPYC).", "r²SCAN optical spectrum in VASP, 4 runs (100 to 101 atoms): 318 to 1,792 s each on 16 vCPUs (AMD EPYC, Intel Xeon).", "r²SCAN response to a field in VASP, with no result: 125 s on 16 vCPUs (Intel Xeon)."]}